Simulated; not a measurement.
{"material": "amorphous Ni₅₅N₂₀Al₁₄B₁₁", "family": "amorphous metals", "design": {"base": "Ni", "second": "N", "second_percent": 20, "third": "B", "third_percent": 11, "fourth": "Al", "fourth_percent": 14}, "nominal_atomic_percent": {"Al": 14.0, "B": 11.0, "N": 20.0, "Ni": 55.0}, "method": "One cell of this glass, which learned potentials quenched from the melt and DFT then relaxed. One cell's values scatter about the glass's. Where there is nitrogen, springs keep its atoms from pairing while a cell is hot, so a real melt might lose that nitrogen as gas. So fast a quench leaves more disorder than a real glass has, and the composition may really crystallise or unmix. VASP then calculated the cells in r²SCAN at one k-point, without spin. A cell counts as relaxed if no force is over 0.15 eV/Å. A learned potential proposes how the ions follow a strain, and directions in which it slides are pinned. That can leave one cell's modulus a fifth too high. The moduli are Voigt's averages, an upper bound. Neighbours are counted within the mean of their solid-angle shells (but within 0.4 Å of the sum of their covalent radii for a pair with N, or of B or P with B, Si, P or Ge), and their means are over the atoms. The mean bond length is over all those pairs. The check against measurements used each kind of bond's median instead, and not this mean. The formation energy is from the elements' crystals and molecules, whose runs had their own cutoff and k-meshes, with no correction.", "check_against_measurements": {"summary": "Against measurements on amorphous metals, this method's mean error, and its root-mean-square error in a change, were: density 3% high and 9% (31 cases); Young's modulus 9% low and 17% (58 cases, and 2 with no value). Over amorphous materials of all sorts, they were 1% high and 2% for 50 bond lengths, and 1% high and 13% for 53 coordination numbers. No formation energy or thermal conductivity was compared. Magnetisations were compared almost only for alloys rich in Fe, Co and Ni. The spins start parallel, so a dilute alloy can keep a moment here and really be no ferromagnet, as Co₄₅Y₅₅ did, with 0.12 T.", "properties": {"density": {"bar": "missed, with an error in a change of 9%, against a bar of 5.5% and 80% for predicting no change", "least_change_taken_as_resolved": "10%"}, "Young's modulus": {"bar": "missed, with an error in a change of 17% (20% among films), against a bar of 11% and 81% for predicting no change", "least_change_taken_as_resolved": "22%"}}}, "atoms_in_the_cell": {"Al": 14, "B": 11, "N": 19, "Ni": 54}, "density_g_per_cm3": 6.48, "youngs_modulus_gpa": null, "mean_coordination": 9.755, "mean_bond_length_angstrom": 2.397, "formation_energy_ev_per_atom": -0.194, "bulk_modulus_gpa": null, "shear_modulus_gpa": null, "failures": [], "structure_from_the_learned_potential": {"cubic_cell_side_angstrom": 10.061, "positions_angstrom": {"Al": [[8.268, 4.464, 3.381], [6.042, 9.636, 9.826], [7.518, 7.25, 8.394], [0.8, 0.458, 6.051], [3.063, 4.941, 2.769], [8.336, 0.634, 8.975], [5.598, 8.462, 5.213], [4.386, 1.603, 4.796], [6.611, 2.677, 8.419], [0.325, 2.721, 4.612], [0.47, 5.612, 1.605], [9.179, 4.135, 7.932], [7.719, 0.564, 2.099], [8.76, 8.344, 1.213]], "B": [[5.229, 5.447, 5.957], [3.862, 5.277, 9.757], [4.847, 8.069, 7.978], [2.598, 5.044, 6.008], [5.351, 2.568, 0.998], [2.252, 9.01, 3.518], [8.558, 5.751, 9.683], [0.86, 9.505, 0.397], [0.487, 6.16, 5.311], [1.627, 3.284, 8.676], [4.303, 9.3, 1.312]], "N": [[5.796, 6.581, 1.741], [5.583, 6.594, 5.213], [4.553, 8.691, 6.769], [5.911, 7.962, 8.904], [6.333, 0.807, 8.399], [7.583, 1.271, 5.401], [6.114, 3.365, 0.097], [8.241, 8.248, 7.067], [3.091, 1.203, 8.687], [8.699, 7.18, 9.832], [8.553, 2.422, 8.432], [1.852, 6.258, 5.752], [0.258, 0.017, 9.259], [7.781, 9.811, 0.441], [7.73, 5.364, 8.49], [2.062, 7.984, 8.488], [0.436, 1.95, 1.339], [9.221, 4.838, 0.51], [3.963, 4.987, 6.456]], "Ni": [[0.143, 3.318, 0.133], [0.893, 4.782, 3.813], [8.906, 2.076, 6.414], [2.053, 7.042, 4.022], [4.374, 0.235, 7.85], [1.147, 3.763, 6.694], [9.668, 9.184, 7.686], [0.448, 8.92, 4.312], [0.554, 7.55, 9.426], [9.128, 4.784, 5.568], [7.34, 6.204, 4.713], [1.76, 1.602, 0.037], [5.112, 6.278, 3.406], [3.322, 4.272, 8.093], [9.099, 2.491, 2.374], [0.427, 1.761, 8.123], [5.351, 0.742, 2.017], [6.154, 1.136, 6.514], [8.992, 0.853, 4.251], [5.897, 8.391, 2.342], [7.635, 4.02, 1.084], [7.484, 6.464, 2.275], [2.753, 2.001, 7.065], [1.223, 5.168, 8.962], [1.05, 8.119, 1.909], [7.897, 9.552, 5.914], [5.628, 4.85, 8.954], [2.72, 3.35, 4.738], [3.069, 9.381, 5.74], [9.108, 7.428, 5.749], [2.087, 0.931, 4.117], [5.065, 4.829, 1.371], [4.852, 7.076, 0.252], [6.971, 4.733, 6.82], [5.098, 3.97, 4.009], [4.177, 9.591, 3.62], [7.08, 3.036, 5.065], [8.1, 8.581, 3.576], [9.564, 6.714, 3.515], [3.325, 6.703, 8.404], [2.596, 0.121, 1.848], [0.236, 0.347, 2.246], [2.51, 6.271, 0.727], [2.723, 3.812, 0.418], [1.572, 2.757, 2.473], [1.467, 7.769, 6.798], [4.937, 3.34, 6.42], [2.782, 8.62, 0.02], [6.579, 2.634, 2.74], [6.461, 0.418, 4.145], [3.465, 7.761, 2.269], [4.069, 1.035, 0.139], [1.981, 9.87, 8.092], [3.929, 2.607, 2.387]]}}, "structure_relaxed_by_dft": {"cubic_cell_side_angstrom": 10.026, "positions_angstrom": {"Al": [[8.501, 4.702, 2.851], [6.043, 9.48, 9.74], [7.642, 7.145, 8.28], [0.867, 0.492, 6.091], [3.017, 5.091, 2.79], [8.314, 0.534, 8.866], [5.755, 8.281, 5.135], [4.426, 1.688, 4.659], [6.532, 2.492, 8.152], [0.38, 2.708, 4.581], [0.615, 5.591, 1.45], [9.061, 4.065, 7.892], [7.622, 0.7, 1.996], [8.729, 8.318, 1.154]], "B": [[4.894, 5.416, 5.908], [4.014, 5.272, 9.825], [4.933, 8.021, 7.853], [2.374, 5.223, 6.023], [5.481, 2.64, 1.166], [2.204, 9.02, 3.4], [8.515, 5.702, 9.785], [0.914, 9.566, 0.353], [0.133, 6.05, 5.193], [1.612, 3.351, 8.688], [4.364, 9.386, 1.31]], "N": [[5.785, 6.669, 1.933], [5.751, 6.426, 5.402], [4.788, 8.862, 6.705], [6.006, 7.842, 8.761], [6.329, 0.645, 8.267], [7.579, 1.062, 5.456], [5.996, 2.963, 9.916], [8.474, 7.887, 6.821], [3.11, 1.289, 8.767], [8.767, 7.121, 9.773], [8.503, 2.32, 8.342], [1.438, 6.323, 5.737], [0.253, 0.001, 9.188], [7.747, 9.771, 0.41], [7.699, 5.265, 8.583], [2.177, 8.026, 8.397], [0.479, 1.98, 1.328], [8.957, 4.824, 0.85], [3.653, 5.547, 6.675]], "Ni": [[0.12, 3.43, 0.179], [0.833, 4.821, 3.734], [8.909, 2.008, 6.365], [2.073, 7.097, 4.076], [4.374, 0.286, 7.961], [1.085, 3.764, 6.712], [9.658, 8.99, 7.663], [0.489, 8.968, 4.34], [0.636, 7.53, 9.313], [8.947, 4.457, 5.464], [6.837, 5.077, 4.555], [1.879, 1.784, 0.102], [4.952, 6.47, 3.572], [3.313, 4.323, 8.158], [9.098, 2.476, 2.363], [0.421, 1.788, 8.181], [5.277, 0.895, 2.237], [6.054, 0.442, 6.377], [8.987, 0.91, 4.212], [5.908, 8.528, 2.295], [7.5, 3.623, 0.748], [7.313, 6.722, 2.905], [2.756, 2.104, 7.143], [1.122, 5.227, 8.844], [1.109, 8.148, 1.792], [8.151, 9.336, 5.811], [5.763, 4.71, 9.18], [2.644, 3.437, 4.845], [3.237, 9.623, 5.828], [8.388, 6.857, 5.334], [2.117, 0.962, 4.11], [5.132, 4.884, 1.594], [5.002, 7.035, 0.291], [6.841, 4.591, 6.926], [4.835, 4.058, 4.081], [4.163, 9.442, 3.694], [6.714, 2.676, 5.344], [8.287, 8.763, 3.405], [9.689, 6.871, 3.306], [3.463, 6.718, 8.269], [2.657, 0.209, 1.829], [0.266, 0.364, 2.204], [2.564, 6.38, 0.564], [2.629, 4.014, 0.465], [1.565, 2.842, 2.474], [1.627, 7.95, 6.666], [4.743, 3.434, 6.427], [2.904, 8.664, 10.005], [6.647, 2.914, 2.897], [6.518, 0.286, 4.105], [3.458, 7.777, 2.204], [4.208, 1.093, 0.203], [2.039, 9.927, 8.1], [3.859, 2.736, 2.318]]}}, "notes_on_the_results": {"why_null": "Values of youngs_modulus_gpa, bulk_modulus_gpa and shear_modulus_gpa that aren't known to be sound are left out."}, "run_times": ["melt and quench on the learned potential PET-MAD-S 1.6, 6 runs (98 to 102 atoms): 4,867 to 5,842 s each on 4 vCPUs (AMD EPYC).", "r²SCAN relaxation in VASP, 6 runs (98 to 102 atoms): 900 to 6,261 s each on 16 vCPUs (AMD EPYC, Intel Xeon).", "r²SCAN elastic constants in VASP, 6 runs (98 to 102 atoms): 1,222 to 1,981 s each on 16 vCPUs (AMD EPYC, Intel Xeon)."]}